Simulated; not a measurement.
{"formula": "Ba2ScIrO6", "space_group": "Fm-3m", "property": "relaxed structure and formation energy", "method": {"name": "r²SCAN", "program": "our DFT code", "known_error": "On oxides and halides in our tests, it missed measured formation enthalpies by 0.07 eV per atom and volumes by 1% on average. Its competing phases and elements may have used any of our builds. Put on one zero, their energies agreed within 0.13 meV per atom in nine of ten, but about one magnetic run in fifty ended in another state."}, "notes": ["The values with spin–orbit coupling rest on a further run, with no atom moved and the spins started along c. All the others leave it out. In our tests on six compounds, our DFT code and VASP differed by 0.01 eV per atom on average in the coupling's effect on the formation energy.", "The hull is built from a list of measured and predicted phases of these elements, in the same method. Most of those were relaxed by a learned potential and then loosely by DFT, which in a few left the potential's cell as it was.", "In our tests the cohesive energies of 22 transition metals missed by 0.4 eV per atom on average, and a compound carries its elements' errors in proportion.", "The states at the Fermi level are averaged over about 0.1 eV.", "The formation energy is relative to bcc Ba, hcp Sc (ferromagnetic in r²SCAN, unlike the real metal; the moments lower that metal by about 40 meV per Sc atom), fcc Ir and O₂ molecules.", "Our list of phases has no other structure of this formula, so none was compared.", "The relaxed crystal is itself among the listed phases, one from the Materials Project.", "Without a U, r²SCAN can turn an insulating oxide or halide with moments into a metal.", "The magnetic orders were compared without spin–orbit coupling, which is strong on Ir, and can change which is lowest.", "r²SCAN can give a metal moments that are too large, or that the real one lacks, and can choose the wrong order."], "caution": "Some of these results are doubtful; see the notes after them.", "structure": {"cell": {"a": 8.145}, "sites": [["Ba", "8c", 0.25, 0.25, 0.25], ["Sc", "4a", 0, 0, 0], ["Ir", "4b", 0.5, 0.5, 0.5], ["O", "24e", 0.2577, 0, 0]], "relaxed_in": "r²SCAN", "before_relaxation": {"source": "a guess, made by putting other elements into a known structure and scaling its cell", "space_group": "P2_1/c", "cell": {"a": 5.76, "b": 5.776, "c": 9.974, "beta": 125.07}, "sites": [["Ba", "4e", 0.255, 0.0264, 0.7503], ["Sc", "2a", 0, 0, 0], ["Ir", "2d", 0.5, 0, 0.5], ["O", "4e", 0.2006, 0.0126, 0.261], ["O", "4e", 0.2605, 0.7078, 0.0309], ["O", "4e", 0.327, 0.229, 0.0333]]}}, "values": {"formation_energy_eV_per_atom": -2.645, "energy_above_hull_meV_per_atom": 0, "cohesive_energy_eV_per_atom": 5.87, "band_gap_eV": 0.0, "states_at_fermi_level_per_eV_per_atom": 0.28, "unenhanced_sommerfeld_coefficient_mJ_per_K2_per_mol_of_atoms": 0.67, "density_g_per_cm3": 7.47, "volume_Å3_per_atom": 13.51, "magnetic_order": "ferromagnetic", "kind_of_order_is_decided_in_this_method": true, "net_moment_μB_per_formula_unit": 2.0, "formation_energy_with_spin_orbit_eV_per_atom": -2.659, "band_gap_with_spin_orbit_eV": 0.0, "states_at_fermi_level_with_spin_orbit_per_eV_per_atom": 0.26, "dimensions_of_bonding": 3, "is_polar": false, "nearest_neighbours_Å": {"Ir–O": 1.97, "Sc–O": 2.1, "Ba–O": 2.88}, "neighbours": {"Ba": "12 O at 2.88 Å [BaO₁₂ cuboctahedron]", "Sc": "6 O at 2.10 Å [ScO₆ octahedron]", "Ir": "6 O at 1.97 Å [IrO₆ octahedron]", "O": "1 Ir at 1.97 Å, 1 Sc at 2.10 Å (Ir–O–Sc 180°) and 4 Ba at 2.88 Å"}, "shortest_distances_of_other_pairs_Å": {"Ba–Sc": 3.53, "Ba–Ir": 3.53}, "lowest_mixture_of_other_formulas": [{"formula": "Ba4ScIr3O12", "space_group": "R-3m", "share_of_atoms": 0.4, "formation_energy_eV_per_atom": -2.246, "structure_is_by_analogy": true}, {"formula": "Ba2IrO5", "space_group": "Pnma", "share_of_atoms": 0.32, "formation_energy_eV_per_atom": -2.066, "structure_is_from": "Alexandria"}, {"formula": "BaSc2O4", "space_group": "C2/c", "share_of_atoms": 0.28, "formation_energy_eV_per_atom": -3.602, "structure_is_from": "the Materials Project"}], "energy_above_that_mixture_meV_per_atom": -76}, "notes_on_the_results": {"notes": ["DFT reaches this structure both by itself and after a learned potential has taken the relaxation's first steps. No distortion of lower symmetry was looked for, except any that an order of spins or orbitals brings, so the crystal may be unstable against one.", "The crystal's relaxation began in space group P2_1/c with 20 atoms in the primitive cell, and ended within 0.03 Å of the higher symmetry of space group Fm-3m.", "Through its 12 O, Ba shares faces with 6 Ba, 4 Sc and 4 Ir, and corners with 12 Ba. Through its 6 O, Sc shares faces with 8 Ba, and corners with 6 Ir. Through its 6 O, Ir shares faces with 8 Ba, and corners with 6 Sc.", "The Ir ions lie on a symmetry axis and, by a rough count from the net moment, may have their d level partly filled. Uniform strains that split it led to no clearly lower state, but no run started from a Jahn–Teller distortion that alternates from ion to ion. So r²SCAN could have missed a gap that needs such a distortion, or an order of the orbitals or charges.", "It has no gap, as the valence and conduction bands overlap, by at least 0.55 eV.", "With spin–orbit coupling it has no gap, as the valence and conduction bands, of both spins together, overlap by at least 0.42 eV. Without it there is none, as they overlap by at least 0.55 eV. The two overlaps come from different k-points, so a change in them needn't all be the coupling's.", "By the formula's charges, its Ir has four 5d electrons, and in an octahedron spin–orbit coupling usually leaves such an ion with no moment (J = 0). So the real crystal may well have no moments on Ir, and no order of them. In our tests K₂OsBr₆ and Ba₂YIrO₆ kept their moments even with the coupling, though both are really non-magnetic (Warzanowski et al., doi:10.1103/PhysRevB.108.125120, 2023; and Hammerath et al., arXiv:1707.06027, 2017)."]}, "run_times": {"relaxation_and_ground_state": ["The learned potential PET-MAD, first guess at the structure, which DFT may not use (20 atoms): 12 s on 4 vCPUs (AMD EPYC).", "Our DFT code, r²SCAN single point, 10 runs (20 atoms): from 13 s (96 k-points, light settings) to 27 s (96 k-points, spin-polarised, light settings) on 4 vCPUs (AMD EPYC), summing to 3.7 min.", "Our DFT code, r²SCAN single point, 7 runs (spin-polarised): from 13 s (10 atoms, 9×9×9 k-mesh) to 46 s (80 atoms, 32 k-points, light settings) on 16 vCPUs (AMD EPYC), summing to 3.0 min.", "Our DFT code, r²SCAN relaxation, 10 runs (spin-polarised): from 16 s (20 atoms, 60 k-points, 5 steps) to 9.8 min (80 atoms, 216 k-points, 2 steps) on 16 vCPUs (AMD EPYC), summing to 27 min.", "Our DFT code, r²SCAN single point with band energies, 5 runs (10 atoms, 9×9×9 k-mesh, spin-polarised): from 10 s (bands at 20 k-points) to 22 s (bands at 485 k-points) on 16 vCPUs (AMD EPYC), summing to 72 s.", "Our DFT code, r²SCAN single point with density of states (10 atoms, 5×5×5 k-mesh, 10×10×10 k-mesh for the density of states, spin-polarised): 11 s on 16 vCPUs (AMD EPYC).", "Our DFT code, r²SCAN+SOC single point with density of states (10 atoms, 5×5×5 k-mesh, 10×10×10 k-mesh for the density of states): 22 s on 16 vCPUs (AMD EPYC).", "Our DFT code, r²SCAN+SOC single point with band energies (10 atoms, 5×5×5 k-mesh, bands at 16 k-points): 11 s on 16 vCPUs (AMD EPYC).", "Together these used 8.7 vCPU-hours."]}}